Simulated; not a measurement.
{"formula": "BaRu2B2", "space_group": "I4/mmm", "property": "relaxed structure and formation energy", "method": {"name": "r²SCAN", "program": "dft", "known_error": "On alloys and other crystals with few anions or none in our tests, it missed measured formation enthalpies by 0.05 eV per atom and volumes by 1.5% on average. Its competing phases and elements may have used one too. Put on one zero, their energies agreed within 0.13 meV per atom in nine of ten, but about one magnetic run in fifty ended in another state."}, "notes": ["A learned potential took the relaxation's first steps, and DFT finished it. No distortion of lower symmetry was looked for, except any that an order of spins or orbitals brings, so the crystal may be unstable against one.", "The hull is built from a list of measured and predicted phases of these elements, in the same method. Most of those were relaxed by a learned potential and then loosely by DFT, which in a few left the potential's cell as it was.", "In our tests the cohesive energies of 22 transition metals missed by 0.4 eV per atom on average, and a compound carries its elements' errors in proportion.", "The states at the Fermi level are averaged over about 0.1 eV.", "The formation energy is relative to bcc Ba, hcp Ru and α-rhombohedral B.", "Our list of phases has no other structure of this formula, so none was compared."], "values": {"formation_energy_eV_per_atom": -0.364, "energy_above_hull_meV_per_atom": 0, "cohesive_energy_eV_per_atom": 5.77, "band_gap_eV": 0.0, "states_at_fermi_level_per_eV_per_atom": 0.48, "unenhanced_sommerfeld_coefficient_mJ_per_K2_per_mol_of_atoms": 1.13, "density_g_per_cm3": 6.63, "volume_Å3_per_atom": 18.08, "magnetic_order": "none", "dimensions_of_bonding": 3, "is_polar": false, "nearest_neighbours_Å": {"Ru–B": 2.09, "Ba–B": 3.33}, "neighbours": {"Ba": "10 B (2 at 3.33 and 8 at 3.61 Å), 8 Ru at 3.43 Å and 4 Ba at 4.04 Å", "Ru": "4 B at 2.09 Å, 4 Ru at 2.86 Å and 4 Ba at 3.43 Å", "B": "4 Ru at 2.09 Å and 5 Ba (1 at 3.33 and 4 at 3.61 Å)"}, "lowest_mixture_of_other_formulas": [{"formula": "BaRuB", "space_group": "P4/nmm", "share_of_atoms": 0.6, "formation_energy_eV_per_atom": -0.297, "structure_is_from": "Alexandria"}, {"formula": "RuB", "space_group": "P-6m2", "share_of_atoms": 0.4, "formation_energy_eV_per_atom": -0.356, "structure_is_by_analogy": true}]}, "structure": {"cell": {"a": 4.039, "c": 11.083}, "sites": [["Ba", "2a", 0, 0, 0], ["Ru", "4d", 0, 0.5, 0.25], ["B", "4e", 0, 0, 0.3001]], "relaxed_in": "r²SCAN", "before_relaxation": {"source": "a calculated one, made by putting other elements into a structure from the Materials Project or the Crystallography Open Database and relaxing it with the learned potential PET-OMat", "space_group": "I4/mmm", "cell": {"a": 4.047, "c": 11.192}, "sites": [["Ba", "2a", 0, 0, 0], ["Ru", "4d", 0, 0.5, 0.25], ["B", "4e", 0, 0, 0.3007]]}}, "notes_on_the_results": {"notes": ["The relaxed crystal is itself among the listed phases, one from Alexandria.", "No lower state came from starting with parallel or opposed spins. The first, coarse run had moments, which died in the relaxation."]}, "run_times": {"relaxation_and_ground_state": ["The learned potential PET-MAD, first guess at the structure, which DFT may not use (5 atoms): 11 s on 4 vCPUs (Intel Xeon).", "r²SCAN single point, 12 runs: from 6 s (5 atoms, 100 k-points, spin-polarised) to 16 s (10 atoms, 200 k-points, spin-polarised, light settings) on 4 vCPUs (AMD EPYC), summing to 2.0 min.", "r²SCAN relaxation, 2 runs (5 atoms, 400 k-points, spin-polarised, 6 steps): 16 to 18 s each on 4 vCPUs (AMD EPYC).", "r²SCAN single point with band energies (5 atoms, 512 k-points, bands at 210 k-points): 17 s on 4 vCPUs (AMD EPYC).", "Together these used 12 vCPU-minutes."]}}